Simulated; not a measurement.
{"formula": "InAs", "space_group": "F-43m", "property": "point defect", "of": {"defect": "Mg on In's site"}, "method": {"name": "HSE06 supercell at one k-point, with the atoms relaxed from where r²SCAN+rVV10 left them after a search in PBEsol, and corrected for its size, with r²SCAN+rVV10's changes of energy in a larger supercell of 128 atoms", "program": "VASP 6.6.1, with our DFT code for the band gap and the permittivities, and pydefect 0.10.1 for the correction", "known_error": "Only two deep acceptors' levels were checked, which were 0.06 and 0.13 eV deeper than measured; those tests had no larger supercell and no relaxation in the hybrid."}, "notes": ["Charges from +1 to −1 were calculated, in a supercell of 54 atoms whose images lie 12.9 Å apart. There, at one mean-value k-point, away from Γ, VASP relaxed six defect structures with PBEsol, and then, with r²SCAN+rVV10, the best at each charge that the defect held. A relaxation stops, often at its first step in the second functional, once it is predicted to gain under 4 meV more in the first or 8 meV in the second, and that gain is counted. One that runs out of steps may have up to 50 meV left. The size correction (after Kumagai and Oba) uses a static permittivity of 14.9, from our DFT code's perturbation theory with r²SCAN. That functional gives this crystal a direct gap of only 0.15 eV, so the permittivity is a rough one, from a coarse k-mesh that avoids the points of high symmetry.", "Only the nearest neighbours are listed, so longer bonds may be left out.", "A shallow level's depth isn't the hybrid's own, since the model takes its mass and permittivity from the study in r²SCAN."], "caution": "Some of these results are doubtful; see the notes after them.", "values": {"host_band_gap_eV": 0.43, "stable_charges": [0, -1], "transition_levels": [{"charges": "0/-1", "above_valence_band_eV": 0.02, "below_conduction_band_eV": 0.4, "kind": "shallow acceptor"}]}, "structure": {"cell": {"a": 6.082}, "sites": [["In", "4a", 0, 0, 0], ["As", "4c", 0.25, 0.25, 0.25]], "relaxed_in": "r²SCAN+rVV10", "starting_structure": "a measured one from the Crystallography Open Database"}, "ground_state": {"method": "r²SCAN+rVV10", "program": "our DFT code", "energy_above_hull_meV_per_atom": 0, "magnetic_order": "none"}, "notes_on_the_results": {"notes": ["VASP then relaxed the perfect cell and two of the defect's structures in HSE06, on the same lattice but without dispersion forces. The perfect cell's atoms hardly moved. The valence-band top is the perfect cell's highest level, moved by r²SCAN's step from its k-point to the true top, and the gap of 0.4 eV is HSE06's by our DFT code.", "With r²SCAN+rVV10, VASP also relaxed the states that are stable or nearly so in a larger supercell, of 128 atoms whose images lie 17.2 Å apart, and corrected them likewise. That changed their energies by 0.00 eV at −1. HSE06 wasn't run in that cell, and its energies at those charges are given the same changes.", "As the Fermi level rises through the gap, the defect's charge goes from 0 to −1. (0/−1) is shallow: no deeper state of its hole was found, and a hydrogen-like model with a calculated band mass of 0.37 free-electron masses binds it by roughly 0.023 eV. No positive state was found to be stable in the gap.", "Counting from the valence-band top, the study from r²SCAN+rVV10's energies, in the same gap, has (0/−1) shallow, about 0.023 eV from the valence-band top by a hydrogen-like model.", "At a charge of −1, it has 4 As at 2.58 Å, where In had 4 As at 2.63 Å.", "In HSE06 some of the charge is in a band at a charge of 0, so that state is left out.", "The defect's own relaxation in HSE06 gained 0.01 eV at −1.", "These further numbers aren't settled. A state at a charge of 0 isn't counted, since some of the charge is in a band. If it is counted, then by HSE06's own states, at 0 and −1, (0/−1) lies 0.14 eV above the valence-band top. The energy of so spread a hole depends on the cell. At its one k-point, the perfect crystal's highest filled level lies 0.09 eV below the valence-band top, and the hole gains up to 0.09 eV by exchange with itself.", "The remaining notes are on the crystal's structure and ground state.", "In r²SCAN+rVV10, a gap as narrow as this crystal's is often half the real one, or less."]}, "run_times": {"this_property": ["Our DFT code, r²SCAN single point, 2 runs (2 atoms): 2 s (6×6×6 k-mesh) and 6 s (9×9×9 k-mesh) on 4 vCPUs (AMD EPYC 9R45).", "Our DFT code, r²SCAN single point with band energies, 4 runs (2 atoms, 7×7×7 k-mesh): from 3 s (bands at 2 k-points) to 5 s (bands at 4 k-points) on 4 vCPUs, summing to 16 s.", "Our DFT code, HSE06 single point with band energies, 2 runs (2 atoms, 7×7×7 k-mesh): 5 s (bands at 1 k-point) and 17 s (bands at 2 k-points) on 16 vCPUs (AMD EPYC).", "Our DFT code, r²SCAN DFPT permittivity and Born charges with their ground state (2 atoms, 5×5×5 k-mesh): 16 s on 4 vCPUs (Intel Xeon Platinum 8488C).", "Our DFT code, r²SCAN DFPT Γ-point phonons with their ground state (2 atoms, 5×5×5 k-mesh): 31 s on 4 vCPUs (Intel Xeon Platinum 8259CL).", "pydefect, finite-size charge corrections, 7 runs: 2 to 3 s each on 4 vCPUs, summing to 17 s.", "Its runs, timed or not, include those on the perfect crystal, and the semilocal search for the defect's structures."]}}